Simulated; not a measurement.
{"fragment": "CHCNCH", "formula": "C3H2N", "face": "Ir(111)", "about": "Part of a network of reactions for the thermal atomic layer deposition of Ir on itself. The slab was cut from the crystal at rev-vdW-DF2's lattice (a = 3.859 Å), and is 11.1 Å thick, with its lowest 67% of atoms held. In rev-vdW-DF2's tests of this slab with Cl, CO and an adatom, a finer k-mesh than the energies' moved an energy of adsorption by up to 0.02 eV (1.0%), a wider cell (where the site was the same) by 0.05 eV (2.3%), and more held layers by 0.06 eV (2.9%), where the percentages are of those energies' mean size.", "method": "Plane-wave PAW DFT. rev-vdW-DF2 made the structures and vibrations, from starts that learned potentials proposed, and r²SCAN+rVV10, optB88-vdW and RPBE are single points on those structures. optB88-vdW is close kin to rev-vdW-DF2, so their agreement shows little, and RPBE has no dispersion, so it binds large fragments too weakly. A star marks what is adsorbed. Each fragment is alone in its cell on a clean face, where a film that grows is crowded and rough. Energies are electronic, with no zero-point energy unless they say so. The slab is Ir96, with its lowest 64 atoms held, in a cell of 1.03 nm² by 27.5 Å, with a dipole correction. Its k-mesh is 2×2 shifted for structures and 3×3 shifted for energies, which are extrapolated from a Gaussian smearing of 0.2 eV. Each energy had a search for lower electronic states. rev-vdW-DF2's also tested for a magnet, and the other methods have spin only where it found one. Free molecules and solids were relaxed in rev-vdW-DF2 too, in cells and meshes of their own, and each method has one cutoff for them and the slab. Atoms count as bonded within 1.22 times the sum of their covalent radii plus 0.1 Å, and hollows of different stacking aren't told apart. Wavenumbers are with the slab held still, so by the reduced mass the stretch of a bond to one of its atoms is too low, by up to about half where that atom is much the lighter.", "search": "The learned potential PET-MAD relaxed 112 starts, which were made by docking it at random sites. It then tried 64 changes to the lowest. Another learned potential relaxed 144 more starts. DFT relaxed 2 of the proposed structures.", "known_errors": ["Against 9 binding energies of H, O and small molecules on Ru, Rh and Ir, derived from measurements, the mean absolute error was 0.33 eV (29% of the mean size) in rev-vdW-DF2, 0.49 (43%) in r²SCAN+rVV10, 0.33 (29%) in optB88-vdW and 0.29 (25%) in RPBE. In rev-vdW-DF2, all of them were too strong. RPBE's error is mostly that of NH₃ and two alkanes, which it binds too weakly or not at all. In rev-vdW-DF2, 7 differences between them of over 0.2 eV (0.61 on average) were 25% off, and 100% had the right sign. So rev-vdW-DF2 missed our pass mark (0.2 eV and 25%, with differences under 50% off and 85% right in sign). Trends between faces are barely tested. No measured case had a halogen, a precursor or a large ligand, or was on Mo or a compound.", "A random 75 early fragments were searched again, about three times as hard and from another seed. In rev-vdW-DF2 that found a state over 0.1 eV lower (3% of a mean formation energy) in 6 of them, by at most 0.8 eV. The larger ones among them had had about 50 to 65 starts on PET-MAD, where later ones have 112."], "first_starts_that_became_something_else_on_PET-MAD": {"cyclo[CCHCHN]*": 1, "CHCCHN*": 1}, "formation_energy_eV": {"reaction": "3 CH4(g) + NH3(g) → CHCNCH* + 6.5 H2(g)", "rev-vdW-DF2": 3.8, "r²SCAN+rVV10": 4.18, "optB88-vdW": 3.84, "RPBE": 5.13, "range": "1.33 eV, 31% of their mean size (0.38 eV without RPBE)", "signs": "agree"}, "in_rev-vdW-DF2": {"bonded": "C to 2 Ir (×2); C to 1 Ir", "bonds_to_the_slab_Å": {"C1–Ir(s)": [2.04, 2.21], "C3–Ir(s)": [2.04, 2.27], "C5–Ir(s)": [2.01]}, "own_bonds_Å": {"C1–H2": 1.1, "C1–C3": 1.41, "C3–N4": 1.38, "N4–C5": 1.29, "C5–H6": 1.1}, "bader_charge_e": -0.39, "bader_charges_e": {"C1": -0.2, "H2": 0.09, "C3": 0.23, "N4": -1.09, "C5": 0.51, "H6": 0.08}, "work_function_eV": {"clean": 5.75, "with_it": 5.57}, "d_band_centre_of_the_bonded_atoms_when_clean_eV": -2.13, "largest_move_of_a_slab_atom_Å": 0.17, "wavenumbers_cm-1": "142 223 252 299 421 473 503 624 653 797 812 956 1069 1210 1330 1419 3012 3036", "poses_and_their_eV_above_it_on_the_structures_mesh": [["C to 2 Ir (×2); C to 1 Ir", 0.0], ["C to 2 Ir (×3); N to 1 Ir", 0.52]], "structure_Å": "C1 0.00 0.00 1.71; H2 -0.61 -0.35 2.56; C3 0.72 1.21 1.71; N4 0.71 2.23 2.64; C5 0.65 3.42 2.14; H6 0.64 4.27 2.84; Ir(s) 0.53 -1.13 0.10; Ir(s) -0.87 1.24 0.10; Ir(s) 1.93 1.26 0.07; Ir(s) 0.54 3.70 0.16"}, "run_times": ["a search for a fragment's poses with the learned potential PET-MAD (102 atoms): 532 s on 16 vCPUs (Intel Xeon).", "relaxations with a learned potential, and not DFT (102 atoms): 18 s on one shared H100.", "rev-vdW-DF2 relaxation of a slab, 3 runs (96 to 102 atoms): 58 to 237 s each on 16 vCPUs (AMD EPYC, Intel Xeon).", "rev-vdW-DF2 single point on a slab, with a search for lower electronic states, 3 runs (96 to 102 atoms): 30 to 1,281 s each on 16 vCPUs (AMD EPYC, Intel Xeon).", "r²SCAN+rVV10 single point on a slab, with a search for lower electronic states, 2 runs (96 to 102 atoms): 206 to 296 s each on 16 vCPUs (AMD EPYC).", "optB88-vdW single point on a slab, with a search for lower electronic states, 2 runs (96 to 102 atoms): 52 to 250 s each on 16 vCPUs (AMD EPYC, Intel Xeon).", "RPBE single point on a slab, with a search for lower electronic states, 2 runs (96 to 102 atoms): 39 to 50 s each on 16 vCPUs (AMD EPYC).", "rev-vdW-DF2 force constants of an adsorbate by finite differences in the DFT code (102 atoms): 1,991 s on 16 vCPUs (Intel Xeon)."]}